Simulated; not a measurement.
{"formula": "Ca3WN4", "space_group": "Pmn2_1", "property": "band gap under pressure", "method": {"name": "r²SCAN, from cells of slightly less and more volume with the shape and atoms relaxed, at 0 K", "program": "dft", "known_error": "In our tests of r²SCAN on nine mostly stiff crystals without moments, the gap's dE/d ln V was on average 1.0 eV from the measured one and its dE/dP 7 meV per GPa, though a soft crystal's error per GPa can be many times that."}, "notes": ["The slopes leave out spin–orbit coupling, which can change them.", "The remaining notes are on the crystal's structure and ground state.", "The gap in r²SCAN is typically 20 to 30% too narrow, by our tests."], "caution": "Some of these results are doubtful; see the notes after them.", "structure": {"cell": {"a": 7.631, "b": 6.594, "c": 5.235}, "sites": [["Ca", "2a", 0, 0.152, 0], ["Ca", "4b", 0.2438, 0.3277, 0.4998], ["W", "2a", 0, 0.8243, 0.459], ["N", "2a", 0, 0.1048, 0.5358], ["N", "2a", 0, 0.8208, 0.1086], ["N", "4b", 0.2115, 0.6875, 0.54]], "relaxed_in": "r²SCAN", "starting_structure": "a calculated one from the Open Quantum Materials Database"}, "values": {"gap_slope_with_pressure_meV_per_GPa": null, "gap_slope_with_log_volume_eV": null, "least_direct_gap_slope_with_log_volume_eV": null, "hydrostatic_bulk_modulus_GPa": 77.5}, "ground_state": {"method": "r²SCAN", "program": "dft", "energy_above_hull_meV_per_atom": 0, "band_gap_eV": 3.14, "band_gap_with_spin_orbit_eV": 3.13, "magnetic_order": "none"}, "notes_on_the_results": {"notes": ["With 2% less and more volume (steps of 0.02 in ln V), and the shape and atoms relaxed, the pressure changes by +1.64 and −1.46 GPa, which is a bulk modulus of 77.5 GPa. Each 1% of volume changes a by 0.04%, b by 0.09% and c by 0.86%.", "The r²SCAN gap changes by +31 meV when squeezed and by −15 meV when stretched. Those make no single slope. The squeezed side alone gives a dE/d ln V of −1.54 eV and the stretched side −0.76, and neither counts as a result.", "The least direct gap changes by +31 meV when squeezed and by −15 meV when stretched. Those make no single slope. The squeezed side alone gives a dE/d ln V of −1.54 eV and the stretched side −0.76, and neither counts as a result."]}, "run_times": {"this_property": ["r²SCAN relaxation in a fixed cell, 8 runs (16 atoms, 144 k-points): from 14 s (3 steps) to 32 s (5 steps) on 16 vCPUs (AMD EPYC), summing to 3.1 min.", "r²SCAN single point with band energies, 3 runs (16 atoms, bands at 48 k-points): from 11 s to 13 s (both of those: 54 k-points) on 16 vCPUs (AMD EPYC), summing to 36 s.", "Together these used 59 vCPU-minutes."]}}